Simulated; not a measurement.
{"formula": "CsHgAuS2", "space_group": "Cmme", "property": "spin–orbit splittings at the band edges", "method": {"name": "r²SCAN with spin–orbit coupling", "program": "dft", "known_error": "In our tests on 11 semiconductors with no atom heavier than tellurium, r²SCAN's split-off energies were typically 5% under the measured ones (in Carrier and Wei, arXiv:cond-mat/0403409), while its gaps are usually too narrow, and its spin splittings have had only one test against measurement (Sakano et al., arXiv:1205.3005)."}, "notes": ["The bands, and so the gap, were made self-consistent with spin–orbit coupling, with no atom moved.", "The crystal has an inversion, which with time reversal keeps every level twofold, so no band's spins are split.", "Coordinates of k are in the reciprocal axes of the conventional cell.", "The remaining notes are on the crystal's structure and ground state.", "The gap in r²SCAN+rVV10 is typically 20 to 30% too narrow, by our tests."], "structure": {"cell": {"a": 6.638, "b": 13.571, "c": 6.243}, "sites": [["Cs", "4g", 0, 0.25, 0.2633], ["Hg", "4a", 0.25, 0, 0], ["Au", "4d", 0, 0, 0.5], ["S", "8m", 0, 0.1102, 0.7821]], "relaxed_in": "r²SCAN+rVV10", "starting_structure": "a calculated one, made by putting other elements into a structure from the Materials Project or the Crystallography Open Database and relaxing it with the learned potential PET-OMat"}, "values": {"r²SCAN_gap_without_the_coupling_eV": 1.93, "r²SCAN_gap_with_the_coupling_eV": 1.87, "valence_top_at": "zone-boundary point k = (0, 0, 0.5)", "conduction_bottom_at": "Γ", "valence_spin_splitting_meV": 0, "valence_spin_splitting_coefficient_α_eV_Å": 0, "conduction_spin_splitting_meV": 0, "conduction_spin_splitting_coefficient_α_eV_Å": 0}, "ground_state": {"method": "r²SCAN+rVV10", "program": "dft", "energy_above_hull_meV_per_atom": 10, "magnetic_order": "none"}, "notes_on_the_results": {"notes": ["Without the coupling, neither edge is a threefold level that lies clear of the other bands, so no split-off energy is given."]}, "run_times": {"this_property": ["r²SCAN single point, 2 runs (10 atoms): 12 s (36 k-points) and 19 s (128 k-points) on 4 vCPUs (Intel Xeon).", "r²SCAN single point with band energies, 3 runs (10 atoms, 36 k-points): from 16 s (bands at 10 k-points) to 28 s (bands at 63 k-points) on 4 vCPUs (Intel Xeon), summing to 70 s.", "r²SCAN+SOC single point with band energies (10 atoms, 36 k-points, with a search for the band edges over many further k-points): 13 s on 16 vCPUs (Intel Xeon).", "Together these used 10 vCPU-minutes."]}}